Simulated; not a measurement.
{"material": "ZnO with Mg on 66.7% of the cation sites, as a (0001) film at -2% biaxial strain", "wanted": "its permittivity, stiffness and piezoelectric constants", "series": ["ZnO with n Mg on cation sites, in a cell of 48 formula units, as a film at -2% strain: the number n changes", "ZnO with 32 Mg on cation sites, in a cell of 48 formula units, as a film: the strain changes"], "method": "Plane-wave PAW DFT in our DFT code, at 0 K, in a neutral periodic cell of 48 formula units, Mg32Zn16O48, with a smooth cutoff centred at 570 eV (510 in HSE06). Structures were searched with the learned potential PET-MAD, and relaxed on the forces of r²SCAN+rVV10. The cations are in one fixed quasi-random arrangement. The film is a bulk cell with no surfaces, whose plane is held at this strain from the same composition's stress-free wurtzite phase (positive is tensile). Its height is free. Values in r²SCAN, PBEsol and LDA are each relaxed again in that functional, on its own lattice. Gaps are between the last filled and the first empty level on four k-points that include Γ, after a search for lower electronic states, and HSE06's are on the r²SCAN+rVV10 structures. Optical permittivities and Born charges are by perturbation theory, on k-points that our DFT code refines. The ions' harmonic response, the stiffness and the Berry phases are by finite differences on a shifted 2×2×2 k-mesh.", "definitions": "Permittivities are relative and at fixed strain, stiffnesses are at fixed field, and piezoelectric constants are the proper ones. All are those of one domain, with no part from moving walls, hopping defects or a change of phase. Axis 3 is c, from a cation to the anion that it bonds along c, and the tensors are averaged about it. d33f = e33/C33 and e31f = e31 − e33·C13/C33 are a clamped film's, kt² = e33²/(e33² + ε₀·ε33·C33), and the sound speed is the longitudinal one at open circuit. Stiffnesses are the slopes of the stress in the strained state, and C13 is that of σ3. The effective polar frequency is that at which one vibration with all the Born charges' strength would give the ions' part of the permittivity. The shifts are means along axis 3, for a field or a strain along it, and linearity is tested only there. Coordinations are Hoppe's effective ones.", "known_errors": ["Mean errors of r²SCAN+rVV10 against measurements at room temperature, with marks that were set beforehand: undoped wurtzites' stiffness, 5% on 15 values (mark 10%); undoped wurtzites' piezoelectric constants, 17% on 6 values (mark 20%); undoped wurtzites' static permittivity, 8% on 5 values (mark 15%); d33 in wurtzite alloys other than AlScN, 57% on 4 values (mark 30%), which misses; their gain in d33, 37% on 6 changes with doping (mark 50%); wurtzites' optical permittivity, 12% on 11 values (mark 10%) and 37% on 5 changes with doping (mark 50%), which misses.", "For ZnO and its alloys alone, the sizes were off by these amounts: static permittivity +12 to +18% (2 values); constants e +9 to +43% (3 values); constants d +71 to +122% (2 values); stiffness −19 to +14% (5 values); optical permittivity +13 to +20% (7 values).", "Most alloys' measured values are films' or resonators', and laboratories differ by up to about half, so that error may not all be the method's. Strained films, GaN's piezoelectric constants and hosts other than AlN, GaN and ZnO weren't checked against measurements.", "Against denser k-meshes, in three alloys, the semilocal permittivities, stiffnesses and e33 moved by 0.2% at most, and the shears' e by under 2%.", "In 8 polar cells VASP, along our DFT code's patterns of shifts, differed on average by 12.6% in the ions' part of ε33, 1.2% in e33 and 0.3% in C33.", "In 12 nitride alloys, the standard deviation between two or three quasi-random arrangements was 0 to 8% in e33, 1 to 12% in d33f and 0 to 5% in ε33."], "phases": {"wurtzite": {"static_permittivity_33": {"r²SCAN+rVV10": 6.82, "r²SCAN": 6.88, "PBEsol": 7.37, "LDA": 7.01}, "static_permittivity_11": {"r²SCAN+rVV10": 6.03, "r²SCAN": 6.06, "PBEsol": 6.52, "LDA": 6.24}, "optical_permittivity_33": {"r²SCAN+rVV10": 3.26, "r²SCAN": 3.24, "PBEsol": 3.56, "LDA": 3.5}, "optical_permittivity_11": {"r²SCAN+rVV10": 3.17, "r²SCAN": 3.15, "PBEsol": 3.46, "LDA": 3.4}, "e33_C_per_m2": {"r²SCAN+rVV10": 1.29, "r²SCAN": 1.24, "PBEsol": 1.25, "LDA": 1.32}, "e31_C_per_m2": {"r²SCAN+rVV10": -0.72, "r²SCAN": -0.7, "PBEsol": -0.71, "LDA": -0.74}, "e15_C_per_m2": {"r²SCAN+rVV10": -0.55, "r²SCAN": -0.53, "PBEsol": -0.54, "LDA": -0.56}, "d33f_pm_per_V": {"r²SCAN+rVV10": 5.96, "r²SCAN": 5.74, "PBEsol": 6.11, "LDA": 6.02}, "e31f_C_per_m2": {"r²SCAN+rVV10": -1.35, "r²SCAN": -1.29, "PBEsol": -1.31, "LDA": -1.4}, "thickness_coupling_kt2_percent": {"r²SCAN+rVV10": 11.3, "r²SCAN": 10.5, "PBEsol": 10.5, "LDA": 11.4}, "C33_GPa": {"r²SCAN+rVV10": 216, "r²SCAN": 216, "PBEsol": 204, "LDA": 219}, "C11_GPa": {"r²SCAN+rVV10": 215, "r²SCAN": 215, "PBEsol": 202, "LDA": 216}, "C12_GPa": {"r²SCAN+rVV10": 124, "r²SCAN": 121, "PBEsol": 116, "LDA": 128}, "C13_GPa": {"r²SCAN+rVV10": 105, "r²SCAN": 102, "PBEsol": 99, "LDA": 110}, "C44_GPa": {"r²SCAN+rVV10": 43, "r²SCAN": 44, "PBEsol": 40, "LDA": 42}, "sound_speed_along_c_km_per_s": {"r²SCAN+rVV10": 7.91, "r²SCAN": 7.9, "PBEsol": 7.69, "LDA": 7.87}, "gap_eV": {"r²SCAN+rVV10": 2.95, "r²SCAN": 2.99, "PBEsol": 2.32, "LDA": 2.46, "HSE06": 4.2}, "lattice_constants_A": {"r²SCAN+rVV10": [3.192, 5.218], "r²SCAN": [3.198, 5.231], "PBEsol": [3.202, 5.238], "LDA": [3.164, 5.177]}, "what_explains_them_in_r²SCAN+rVV10": {"c_over_a": 1.634, "mean_u": 0.3772, "least_and_most_buckling_of_a_column_A": [0.63, 0.65], "volume_per_cation_site_A3": 23.02, "density_g_per_cm3": 3.895, "by_element": {"Mg": {"coordination": 4.0, "bond_A": 1.951, "bader_charge_e": 1.73, "born_charge_11_33_e": [1.85, 1.91], "shift_against_O_pm_per_MV_per_cm": 0.22, "shift_against_O_pm_per_percent_of_strain": 1.24}, "Zn": {"coordination": 4.0, "bond_A": 1.964, "bader_charge_e": 1.26, "born_charge_11_33_e": [1.92, 2.0], "shift_against_O_pm_per_MV_per_cm": 0.26, "shift_against_O_pm_per_percent_of_strain": 1.16}, "O": {"coordination": 4.0, "bond_A": 1.955, "bader_charge_e": -1.57, "born_charge_11_33_e": [-1.87, -1.94]}}, "mean_stress_in_the_plane_GPa": -4.3, "effective_polar_frequency_11_33_per_cm": [499, 463], "ions'_part_of_the_permittivity_33": {"linear": 3.56, "between fields of ±1 MV/cm": 3.56}, "with_the_ions_clamped": {"e33_C_per_m2": -0.35, "C33_GPa": 304}, "ions'_part_of_e33_C_per_m2": {"linear": 1.64, "between strains of ±0.5%": 1.64}}}}, "changes": {"from": "ZnO with Mg on 66.7% of the cation sites, as a (0001) film at 0% biaxial strain", "the wurtzite phase's static permittivity along c": {"r²SCAN+rVV10": -0.54, "r²SCAN": -0.52, "PBEsol": -0.58, "LDA": -0.55, "methods_agree_on_the_sign": "yes"}, "the wurtzite phase's e33, in C/m²": {"r²SCAN+rVV10": -0.37, "r²SCAN": -0.36, "PBEsol": -0.36, "LDA": -0.38, "methods_agree_on_the_sign": "yes"}, "the wurtzite phase's d33 with its plane clamped, in pm/V": {"r²SCAN+rVV10": -4.13, "r²SCAN": -3.82, "PBEsol": -4.18, "LDA": -4.21, "methods_agree_on_the_sign": "yes"}, "the wurtzite phase's thickness coupling kt², in %": {"r²SCAN+rVV10": -9.1, "r²SCAN": -8.4, "PBEsol": -8.6, "LDA": -9.2, "methods_agree_on_the_sign": "yes"}, "the wurtzite phase's C33, in GPa": {"r²SCAN+rVV10": 52, "r²SCAN": 49, "PBEsol": 47, "LDA": 53, "methods_agree_on_the_sign": "yes"}}, "r²SCAN+rVV10_structure_of_the_wurtzite_phase": {"cell_A": [[9.576, 0.0, 0.0], [0.0, 11.058, 0.0], [0.0, 0.0, 10.435]], "fractional_positions": {"Mg": "0.9992 0.9998 0.0000; 0.9994 0.1670 0.2489; 0.1670 0.4171 0.2482; 0.9998 0.0008 0.5010; 0.9989 0.1690 0.7493; 0.9995 0.4994 0.9985; 0.1665 0.7498 0.9996; 0.1656 0.9157 0.2515; 0.9993 0.4981 0.4997; 0.1660 0.7502 0.4998; 0.1655 0.9172 0.7504; 0.3332 0.9997 0.0002; 0.5008 0.2509 0.9997; 0.3346 0.1669 0.2493; 0.5000 0.4157 0.2495; 0.3327 0.0013 0.5008; 0.3332 0.1668 0.7496; 0.5020 0.4173 0.7507; 0.3345 0.5005 0.0007; 0.4988 0.7505 0.9996; 0.3333 0.6663 0.2516; 0.3330 0.4985 0.5003; 0.5016 0.7493 0.5004; 0.3324 0.6655 0.7507; 0.4992 0.9169 0.7498; 0.6673 0.9979 0.9981; 0.6661 0.1654 0.2487; 0.8335 0.4169 0.2476; 0.8348 0.7499 0.9973; 0.6682 0.6687 0.2492; 0.6683 0.4991 0.4987; 0.8343 0.9174 0.7488", "Zn": "0.1675 0.2493 0.0010; 0.1664 0.2521 0.4996; 0.1683 0.4163 0.7516; 0.0003 0.6664 0.2497; 0.0011 0.6661 0.7507; 0.5003 0.2509 0.5014; 0.4998 0.9162 0.2509; 0.8332 0.2492 0.0011; 0.6658 0.0004 0.5012; 0.8328 0.2511 0.4991; 0.6668 0.1673 0.7504; 0.8319 0.4181 0.7513; 0.6651 0.5002 0.0022; 0.8336 0.9163 0.2505; 0.8324 0.7481 0.4997; 0.6661 0.6664 0.7511", "O": "0.0010 0.0006 0.1884; 0.1669 0.2497 0.1903; 0.9998 0.1662 0.4373; 0.1664 0.4184 0.4363; 0.9999 0.0018 0.6892; 0.1667 0.2496 0.6888; 0.0002 0.1661 0.9375; 0.1675 0.4173 0.9408; 0.0001 0.4989 0.1865; 0.1682 0.7502 0.1885; 0.0006 0.6651 0.4392; 0.1662 0.9172 0.4399; 0.0006 0.4991 0.6879; 0.1677 0.7508 0.6884; 0.0008 0.6657 0.9395; 0.1662 0.9166 0.9393; 0.3315 0.0001 0.1890; 0.5005 0.2497 0.1876; 0.3335 0.1668 0.4378; 0.5005 0.4177 0.4380; 0.3325 0.0002 0.6893; 0.4993 0.2510 0.6905; 0.3352 0.1661 0.9382; 0.4992 0.4166 0.9384; 0.3341 0.5001 0.1891; 0.4997 0.7489 0.1883; 0.3335 0.6663 0.4403; 0.4985 0.9162 0.4407; 0.3354 0.4998 0.6886; 0.4983 0.7503 0.6889; 0.3330 0.6665 0.9390; 0.4994 0.9165 0.9380; 0.6665 0.9996 0.1865; 0.8326 0.2497 0.1900; 0.6662 0.1665 0.4366; 0.8337 0.4174 0.4356; 0.6665 0.9994 0.6904; 0.8329 0.2512 0.6880; 0.6660 0.1653 0.9401; 0.8325 0.4168 0.9399; 0.6663 0.5010 0.1915; 0.8339 0.7501 0.1856; 0.6658 0.6655 0.4369; 0.8337 0.9166 0.4400; 0.6662 0.5005 0.6863; 0.8335 0.7504 0.6894; 0.6664 0.6676 0.9405; 0.8341 0.9162 0.9368"}}, "run_times": ["one phase's search with PET-MAD, and its r²SCAN+rVV10 relaxations in our DFT code (96 atoms): 117 s on 4 vCPUs (AMD EPYC).", "one phase's search with PET-MAD, and its r²SCAN+rVV10 relaxations in our DFT code (96 atoms): 112 s on 8 vCPUs (AMD EPYC).", "one phase's r²SCAN+rVV10 relaxations in our DFT code as a clamped film, with starts and steps from PET-MAD (96 atoms): 77 s on 8 vCPUs (AMD EPYC).", "r²SCAN+rVV10 relaxations and responses to fields and strains, for 1 phase, in our DFT code (96 atoms): 99 s on one H200.", "the phases relaxed again in r²SCAN, in our DFT code, with steps from PET-MAD (96 atoms): 67 s on 8 vCPUs (AMD EPYC).", "r²SCAN relaxations and responses to fields and strains, for 1 phase, in our DFT code (96 atoms): 57 s on one H200.", "the phases relaxed again in PBEsol, in our DFT code, with steps from PET-MAD (96 atoms): 73 s on 8 vCPUs (AMD EPYC).", "PBEsol relaxations and responses to fields and strains, for 1 phase, in our DFT code (96 atoms): 59 s on one H200.", "the phases relaxed again in LDA, in our DFT code, with steps from PET-MAD (96 atoms): 73 s on 8 vCPUs (AMD EPYC).", "LDA relaxations and responses to fields and strains, for 1 phase, in our DFT code (96 atoms): 46 s on one H200.", "HSE06 single points in our DFT code, with a search for lower electronic states (96 atoms): 15 s on one H200."]}